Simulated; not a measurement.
{"film": "organosilicate glass (SiCOH) with one methyl group to three Si", "guest": "Fe", "method": "Plane-wave PAW DFT in our DFT code, at Γ, in fixed periodic cells with one added atom of the guest. Many starts were proposed by a learned potential, and r²SCAN found every structure here, with a cutoff of 330 eV, coarse grids and a held total spin. Energies are single points at those structures, with a free spin and the program's search for lower electronic states, in r²SCAN, r²SCAN+rVV10 and PBEsol at 570 eV, and in HSE06 and DD-PBE0 at 510 eV. (The cutoffs are smooth, and the program's warnings quote their upper ends, 10% higher.) Another method may prefer another site, spin or path than r²SCAN's. DD-PBE0 is PBE0 with 1/ε∞ of exact exchange, here 0.48. A full shell with a wide gap was tested for a magnetic state only in r²SCAN. There is no spin–orbit coupling, and no thermal or zero-point term. A cell's highest filled and lowest empty Kohn–Sham levels are given where they lie at the guest, shifted for its images, which can put them outside the gap.", "cells": "The film is modelled by 5 periodic cells, with no surface, which were chosen from 12 for a low energy and a wide gap. Each was built from chosen groups, with no dangling bond, by Wooten, Winer and Weaire's bond switching on our own rough springs, at a chosen 1.72 g/cm³, so its chemistry is assumed, and a deposited film has more defects. The learned potential PET-MAD-S 1.6 then relaxed each, with or without a brief anneal, and kept whichever of 60 or more local disturbances lowered it, and r²SCAN+rVV10 relaxed it to zero stress. This record uses 3 of them.", "check_against_measurements": "We found no measured energy of solution or charge level to check these against. Ten ions' bonds in silica, two silicate glasses and As₂Se₃ were a mean of 3.7% from those in X-ray absorption, and mostly too long, which missed our mark of 3%. The measured ions have compensating charges nearby, which these lack, and six are in a glass of another composition.", "known_errors": "Cells scatter by a median 0.14 eV, and in 10 trials another seed's first search moved the stablest energy by a mean of 0.15 eV (each about 6% of a typical one), and at worst by 0.65 eV. In cells four times as large, 9 energies at charge +1 moved by a mean of 0.02 eV (about 1%), 16 at +2 by 0.10 eV (2%), and 10 at higher charges by 0.25 eV (5%), and at worst by 0.53 eV. About a tenth of charged sites have a potential that is centred away from the guest, and can be further off. VASP's r²SCAN, at the same structures, differed from 21 energies of solution by a mean of 0.04 eV (1.5%). A search twice as hard found a site over 0.1 eV lower for 16 of 81 charges, and ended that much higher for 3. Real films have rarer and deeper sites, and other defects, than a few small cells do, and their density may differ.", "film_alone": {"atoms_in_a_cell": {"Si": 30, "C": 10, "O": 55, "H": 30}, "density_g_per_cm3": 1.79, "r²SCAN_permittivity_at_Γ_as_a_median_of_three_cells": {"static": 3.27, "optical": 2.07}, "gap_at_Γ_eV": {"r²SCAN": 6.36, "r²SCAN+rVV10": 6.22, "PBEsol": 5.68, "HSE06": 7.25, "DD-PBE0": 10.12}}, "definitions": "An energy of solution is that of moving one atom from its own crystal (ferromagnetic bcc Fe, relaxed in each semilocal method on a dense mesh), or from the vacuum, to the lowest site found in a cell. Any electrons go to or from the middle of that method's gap. A real contact sets another Fermi level, and each eV higher adds the charge × 1 eV, so a negative energy needn't mean that the metal dissolves. A charge is the whole cell's, and needn't be the guest's oxidation state. Its images are corrected by Kumagai and Oba's scheme. Charges from −1 to +2 were tried. A learned potential relaxed over 100 starts in a cell, in its voids and its bonds, and at each charge r²SCAN relaxed the lowest few and some others. The guest replaces no atom, so a slow reaction with the film could end lower. A charge has values only if r²SCAN leaves no loose electron, hole or spin in the film in at least half of the cells, though the film's own bonds may take up or give a pair of electrons. A level under 0 or over the gap lies in a band. Two of the film's atoms count as bonded up to 0.33 Å over their covalent radii's sum, unless both are Si, Ge, B or P and they share two or more N, O or C neighbours. A bond is listed as broken or made only if their distance also changes by over 0.5 Å, and a metal's contacts with metals, Si or Ge aren't listed.", "stablest_charge_at_mid-gap": {"r²SCAN": "+1", "r²SCAN+rVV10": "+1", "PBEsol": "+1", "HSE06": "+1", "DD-PBE0": "+2"}, "its_mean_energy_of_solution_eV": {"from_its_crystal": {"r²SCAN": 3.09, "r²SCAN+rVV10": 3.02, "PBEsol": 3.85}, "from_the_free_atom": {"r²SCAN": -1.54, "r²SCAN+rVV10": -1.86, "PBEsol": -1.81, "HSE06": -1.27, "DD-PBE0": -1.42}}, "references'_moments_μB": {"the_free_atom": 4.0, "an_atom_of_its_crystal": {"r²SCAN": 2.6, "r²SCAN+rVV10": 2.6, "PBEsol": 2.1}}, "mean_charge_levels_over_the_valence_edge_eV": {"r²SCAN": {"+2/+1": 2.14, "+1/0": 3.44, "0/−1": 5.43}, "r²SCAN+rVV10": {"+2/+1": 2.17, "+1/0": 3.48, "0/−1": 5.41}, "PBEsol": {"+2/+1": 1.78, "+1/0": 3.22, "0/−1": 4.91}, "HSE06": {"+2/+1": 3.06, "+1/0": 4.11, "0/−1": 6.32}, "DD-PBE0": {"+2/+1": 5.23, "+1/0": 5.7, "0/−1": 8.6}}, "methods_agree_on": {"the_stablest_charge": false, "the_sign_from_its_crystal": true, "the_sign_from_the_free_atom": true}, "by_charge": {"−1": {"mean_from_its_crystal_eV": {"r²SCAN": 5.59, "r²SCAN+rVV10": 5.69, "PBEsol": 6.3}, "mean_from_the_free_atom_eV": {"r²SCAN": 0.97, "r²SCAN+rVV10": 0.8, "PBEsol": 0.64, "HSE06": 1.9, "DD-PBE0": 2.94}, "r²SCAN_lowest_sites": {"cell 1": {"from_its_crystal_eV": 5.44, "charge_correction_in_that_eV": 0.46, "film's_bonds_changed": {"broken": {"Si–O": 1}}, "neighbours_Å": "O 1.86, Si 2.35", "guest's_Bader_charge_e": 0.42, "cell's_moment_μB": 3.0, "guest's_Hirshfeld_moment_μB": 2.97, "highest_filled_level": {"over_the_film's_valence_edge_eV": 5.97, "share_on_the_guest": 0.82}}, "cell 2": {"from_its_crystal_eV": 5.64, "charge_correction_in_that_eV": 0.5, "film's_bonds_changed": {"broken": {"C–H": 1}}, "neighbours_Å": "H 1.63, C 2.02", "guest's_Bader_charge_e": 0.43, "cell's_moment_μB": 3.0, "guest's_Hirshfeld_moment_μB": 3.03, "highest_filled_level": {"over_the_film's_valence_edge_eV": 6.3, "share_on_the_guest": 0.94}, "atoms_within_3.6_Å_of_the_guest_xyz": "H 0.17 -0.74 1.44; C -0.28 0.97 -1.76; H -1.19 1.56 -1.60; H -0.51 0.18 -2.49; H 2.09 0.33 1.81; H -2.61 1.67 0.30; H -1.46 -2.22 1.68; H -0.63 -2.58 -1.90; Si 1.03 2.01 -2.37"}, "cell 3": {"charge_correction_in_that_eV": 0.49, "film's_bonds_changed": {"broken": {"C–H": 1}}, "neighbours_Å": "H 1.62, C 2.04", "guest's_Bader_charge_e": 0.44, "cell's_moment_μB": 3.0, "guest's_Hirshfeld_moment_μB": 3.03, "highest_filled_level": {"over_the_film's_valence_edge_eV": 6.36, "share_on_the_guest": 0.93}, "atoms_within_3.6_Å_of_the_guest_xyz": "H 1.44 0.09 -0.74; C -1.78 0.08 0.99; H -2.46 -0.61 0.48; H -1.69 -0.21 2.04; H 2.01 -1.98 0.01; H 0.38 0.39 2.87; Si -2.32 1.76 0.73; O -1.28 2.92 1.26; H 2.87 0.06 1.88; O -2.64 2.02 -0.89"}}}, "0": {"mean_from_its_crystal_eV": {"r²SCAN": 3.35, "r²SCAN+rVV10": 3.39, "PBEsol": 4.22}, "mean_from_the_free_atom_eV": {"r²SCAN": -1.28, "r²SCAN+rVV10": -1.49, "PBEsol": -1.43, "HSE06": -0.79, "DD-PBE0": -0.6}, "r²SCAN_lowest_sites": {"cell 1": {"from_its_crystal_eV": 3.21, "film's_bonds_changed": {"broken": {"Si–O": 1}}, "neighbours_Å": "O 1.83, O 2.26, Si 2.43, O 2.46", "guest's_Bader_charge_e": 0.94, "cell's_moment_μB": 4.0, "guest's_Hirshfeld_moment_μB": 3.63, "highest_filled_level": {"over_the_film's_valence_edge_eV": 3.05, "share_on_the_guest": 0.91}, "lowest_empty_level": {"over_the_film's_valence_edge_eV": 4.95, "share_on_the_guest": 0.84}, "atoms_within_3.6_Å_of_the_guest_xyz": "O 0.79 1.59 0.46; O -1.56 0.95 -1.33; Si 0.90 -2.11 0.78; O -1.97 0.93 1.14; Si -2.37 1.78 -0.18; Si 0.98 2.29 1.89; O -0.57 -0.58 -3.10; Si -1.58 0.95 2.74; Si -1.27 0.87 -2.95; O 1.82 -1.86 2.14; O 2.04 -2.71 -0.30; O -0.25 1.82 2.91; O -1.36 -0.59 3.18"}, "cell 2": {"from_its_crystal_eV": 3.42, "film's_bonds_changed": {"broken": {"C–H": 1}}, "neighbours_Å": "H 1.62, C 2.03, O 2.12", "guest's_Bader_charge_e": 1.02, "cell's_moment_μB": 4.0, "guest's_Hirshfeld_moment_μB": 3.66, "highest_filled_level": {"over_the_film's_valence_edge_eV": 2.99, "share_on_the_guest": 0.91}, "lowest_empty_level": {"over_the_film's_valence_edge_eV": 4.73, "share_on_the_guest": 0.71}}}}, "+1": {"mean_from_its_crystal_eV": {"r²SCAN": 3.09, "r²SCAN+rVV10": 3.02, "PBEsol": 3.85}, "mean_from_the_free_atom_eV": {"r²SCAN": -1.54, "r²SCAN+rVV10": -1.86, "PBEsol": -1.81, "HSE06": -1.27, "DD-PBE0": -1.25}, "r²SCAN_lowest_sites": {"cell 1": {"from_its_crystal_eV": 3.16, "charge_correction_in_that_eV": 0.48, "film's_bonds_changed": "none", "neighbours_Å": "O 1.95, O 2.06, O 2.18", "guest's_Bader_charge_e": 0.82, "cell's_moment_μB": 3.0, "guest's_Hirshfeld_moment_μB": 2.89, "highest_filled_level": {"over_the_film's_valence_edge_eV": 2.72, "share_on_the_guest": 0.82}, "lowest_empty_level": {"over_the_film's_valence_edge_eV": 4.73, "share_on_the_guest": 0.87}, "atoms_within_3.6_Å_of_the_guest_xyz": "O 1.01 -0.21 1.65; O -0.49 -0.42 -1.95; O -1.52 1.39 -0.70; Si -1.24 1.04 -2.27; O -2.06 0.89 1.79; H 0.71 2.76 0.43; Si 1.31 -1.88 1.85; Si 1.27 1.31 2.38; H -1.05 -2.51 1.43; Si -2.38 1.93 0.59; Si -0.49 -2.03 -2.40; C 1.56 2.58 1.09; O 0.60 -2.81 -1.50; O 2.19 -2.34 0.56; H 2.43 2.32 0.49; C -0.18 -2.93 1.95; H 0.82 2.35 -2.53"}, "cell 2": {"from_its_crystal_eV": 2.97, "charge_correction_in_that_eV": 0.47, "film's_bonds_changed": "none", "neighbours_Å": "O 2.01, O 2.13, O 2.15", "guest's_Bader_charge_e": 0.85, "cell's_moment_μB": 3.0, "guest's_Hirshfeld_moment_μB": 2.93, "highest_filled_level": {"over_the_film's_valence_edge_eV": 2.88, "share_on_the_guest": 0.87}}, "cell 3": {"charge_correction_in_that_eV": 0.49, "film's_bonds_changed": "none", "neighbours_Å": "O 2.13, O 2.17, O 2.19, O 2.22", "guest's_Bader_charge_e": 0.85, "cell's_moment_μB": 3.0, "guest's_Hirshfeld_moment_μB": 2.89, "highest_filled_level": {"over_the_film's_valence_edge_eV": 3.27, "share_on_the_guest": 0.9}, "atoms_within_3.6_Å_of_the_guest_xyz": "O 2.04 -0.39 -0.51; O 0.79 -1.66 1.15; O -1.72 0.51 1.25; O -1.81 0.28 -1.26; H 0.34 -2.00 -1.78; Si -2.73 0.80 -0.02; Si 2.34 -1.56 0.63; Si -1.93 -1.13 -2.17; C -0.26 -1.73 -2.66; H -0.11 3.11 -0.92; Si -0.03 -2.35 2.39; O -0.83 -1.13 3.09; Si -2.08 -0.20 2.70; H 0.30 -1.01 -3.25; Si 3.30 0.40 -1.29; H 2.34 2.57 -0.80"}}}, "+2": {"mean_from_its_crystal_eV": {"r²SCAN": 4.13, "r²SCAN+rVV10": 3.96, "PBEsol": 4.91}, "mean_from_the_free_atom_eV": {"r²SCAN": -0.5, "r²SCAN+rVV10": -0.92, "PBEsol": -0.75, "HSE06": -0.71, "DD-PBE0": -1.42}, "r²SCAN_lowest_sites": {"cell 1": {"from_its_crystal_eV": 4.34, "charge_correction_in_that_eV": 1.9, "film's_bonds_changed": "none", "neighbours_Å": "O 2.12, O 2.15, O 2.19, O 2.19, O 2.19", "guest's_Bader_charge_e": 1.49, "cell's_moment_μB": 4.0, "guest's_Hirshfeld_moment_μB": 3.67, "highest_filled_level": {"over_the_film's_valence_edge_eV": -0.49, "share_on_the_guest": 0.9}, "lowest_empty_level": {"over_the_film's_valence_edge_eV": 0.83, "share_on_the_guest": 0.89}, "atoms_within_3.6_Å_of_the_guest_xyz": "O 1.79 0.35 1.08; O -1.62 -1.36 -0.37; O -0.48 1.89 -0.99; O 0.55 0.05 -2.12; O -0.96 1.40 1.39; H 0.31 -2.50 0.55; Si -1.36 2.52 0.23; Si 2.40 -1.24 1.26; Si 0.04 1.60 -2.53; C 1.08 -2.51 1.33; O -1.63 -1.46 2.19; Si -2.64 -1.63 0.95; Si -2.06 -1.63 -1.98; Si 0.75 -1.39 -2.97; Si -0.37 1.64 2.94; Si 2.29 1.89 1.72; H 0.61 -2.61 2.30; O -0.72 -2.08 -2.76; O -0.10 0.17 3.53; O -2.60 -0.19 -2.44; O 1.83 -2.23 -2.13"}, "cell 2": {"from_its_crystal_eV": 3.82, "charge_correction_in_that_eV": 1.87, "film's_bonds_changed": "none", "neighbours_Å": "O 2.10, O 2.11, O 2.15, O 2.16, O 2.18", "guest's_Bader_charge_e": 1.49, "cell's_moment_μB": 4.0, "guest's_Hirshfeld_moment_μB": 3.66, "highest_filled_level": {"over_the_film's_valence_edge_eV": -0.49, "share_on_the_guest": 0.92}, "lowest_empty_level": {"over_the_film's_valence_edge_eV": 1.15, "share_on_the_guest": 0.88}}, "cell 3": {"charge_correction_in_that_eV": 1.91, "film's_bonds_changed": "none", "neighbours_Å": "O 2.07, O 2.08, O 2.12, O 2.15, O 2.29", "guest's_Bader_charge_e": 1.47, "cell's_moment_μB": 4.0, "guest's_Hirshfeld_moment_μB": 3.65, "highest_filled_level": {"over_the_film's_valence_edge_eV": -0.66, "share_on_the_guest": 0.91}, "lowest_empty_level": {"over_the_film's_valence_edge_eV": 0.79, "share_on_the_guest": 0.89}, "atoms_within_3.6_Å_of_the_guest_xyz": "O 0.86 1.88 0.09; O 0.12 -1.22 1.67; O 1.35 -0.69 -1.49; O -1.57 1.07 -1.00; O -0.75 1.13 1.85; Si -0.99 -0.34 2.60; Si 0.41 2.29 1.64; Si 2.86 0.03 -1.17; Si -1.01 1.38 -2.58; O 3.09 -0.12 0.42; O -0.50 -0.03 -3.18; Si 1.46 2.55 -1.32; Si 0.81 -0.99 -3.07; O -2.43 -0.88 2.14; O 0.27 2.35 -2.39; Si -2.87 1.94 -0.26; Si 1.05 -2.61 2.06; O 2.71 1.57 -1.63"}}}}, "doubts": ["The cells are too small for a higher charge, which may be stabler.", "Some of these results are doubtful; see the notes after them."], "notes_on_the_results": {"doubts": ["At charge +1 in cell 2, the program questions the state or energy in PBEsol (changed_orbitals)."]}, "run_times": ["the guest's starting places, by geometry alone, 3 runs: 9 to 14 s each on 4 vCPUs (AMD EPYC 9755).", "relaxations with a learned potential, and not DFT, 24 runs (126 atoms): 6 to 34 s each on one shared H100.", "relaxations at each charge, in r²SCAN at the searches' cutoff, in our DFT code, 3 runs (126 atoms): 392 to 462 s each on one H100.", "single points in r²SCAN, then r²SCAN+rVV10, then PBEsol, with the search for lower states, in our DFT code, 15 runs (125 to 126 atoms): 50 to 1,218 s each on 8 vCPUs (AMD EPYC, AMD EPYC 9755, Intel Xeon).", "single points in HSE06, then DD-PBE0, with the search for lower states, in our DFT code, 3 runs (125 atoms): 14 to 23 s each on one H200.", "single points in HSE06, then DD-PBE0, with the search for lower states, in our DFT code, 12 runs (126 atoms): 47 to 99 s each on one H100.", "relaxations of the film with the guest taken out, in r²SCAN at the searches' cutoff, in our DFT code, 3 runs (125 atoms): 230 to 587 s each on 4 vCPUs (AMD EPYC 9755).", "the free atom in r²SCAN, in our DFT code (1 atoms): 56 s on 8 vCPUs (AMD EPYC).", "the free atom in r²SCAN+rVV10, in our DFT code (1 atoms): 90 s on 8 vCPUs (AMD EPYC).", "the free atom in PBEsol, in our DFT code (1 atoms): 75 s on 8 vCPUs (AMD EPYC).", "the free atom in HSE06, in our DFT code (1 atoms): 60 s on 8 vCPUs (AMD EPYC).", "the free atom in DD-PBE0, in our DFT code (1 atoms): 402 s on 8 vCPUs (AMD EPYC 9755).", "the guest's own crystal, relaxed in r²SCAN, in our DFT code (1 atoms): 8 s on 8 vCPUs (AMD EPYC).", "the guest's own crystal, relaxed in r²SCAN+rVV10, in our DFT code (1 atoms): 10 s on 8 vCPUs (AMD EPYC).", "the guest's own crystal, relaxed in PBEsol, in our DFT code (1 atoms): 7 s on 8 vCPUs (AMD EPYC)."]}